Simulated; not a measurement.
{"material": "amorphous SiO₂/largely crystalline HfO₂ with an oxide layer of Ce, at 10.9×10¹⁴ cations/cm²", "family": "thinner and thicker dipole layers between amorphous silica and largely crystalline hafnia", "design": {"dopant": "Ce", "codopant": null, "share": 50, "cations": 12}, "added_cations_1e14_per_cm2": {"Ce": 10.88}, "method": "Learned potentials made this structure. NEP89 quenched the two films, and PET-MAD relaxed them, and then, with every mass set to 25 u, melted the middle of the stack at 5000 K, held it at 3200 K for 4.5 ps, cooled it to 1400 K in 9 ps and then to 100 K, and relaxed it. r²SCAN at 500 eV (PAW, Γ point, dipole correction) then relaxed it for up to 12 steps, towards 0.12 eV/Å. Atoms tagged 0 stayed where the potentials put them, and those tagged 2 moved as one body. The undoped stacks' and crystalline oxides' values were calculated beforehand in the DFT code, with the same PAW files. A threshold shift is the vacuum step of a blank, which is the same stack with a layer of HfO₂, less this stack's. The blank's layer has as many cations as this one. What HSE06 adds to the blank is taken from a blank with eight. No cell was tested for whether bonds still join the silica to the hafnia.", "check_against_measurements": "At this dose the method failed its check. With La, Al and Y, mean shifts from the blank were 0.37 V off, where predicting no shift gives 0.29, though the three came out in the measured order. From the stack with no layer, which wasn't the check's zero, they were 0.20 V off. The measured values were interpolated or scaled from other doses, and the other elements and quantities are unchecked at this one. No measured shift was compared for Ce.", "limits": "There is no silicon channel, gate metal or fixed charge, and the layer was put at the interface by hand. The potentials have no explicit long-range electrostatics. PET-MAD's energies favour large dipoles more than r²SCAN's do, so it probably exaggerates differences between layers. The slab's free faces can set its gap. The melt's height is fixed by an assumed volume for each oxide, which the added thickness mostly repeats.", "note": "This is one small glass. Its step scatters from glass to glass by 0.6 to 1.2 V, depending on the layer, so only the mean of many is a prediction. A state's shares are as the DFT code divides it among the atoms, and another division would give other shares.", "zero_of_the_shifts": "The blank only adds HfO₂ to HfO₂, which should shift nothing, yet its vacuum step lies 0.41 ± 0.05 V from that of the stack with no layer, for an unknown cause. So the zero of these shifts is unsure by about that much, and those from the blank were mostly more negative than the measured ones.", "threshold_shift_of_all_cells_V": {"mean": -0.742, "standard_error": 0.063, "cells": 125, "mean_from_the_stack_with_no_layer": -0.341}, "r2SCAN": {"vacuum_step_hafnia_less_silica_eV": 0.139, "slab_gap_eV": 0.845, "highest_filled_state_shares": {"O": 0.95, "Si": 0.0, "Hf": 0.04, "Ce": 0.01}, "lowest_empty_state_shares": {"O": 0.03, "Si": 0.0, "Hf": 0.0, "Ce": 0.97}, "threshold_shift_V": -1.664, "largest_force_left_eV_per_angstrom": 0.411, "dopants": {"Ce": {"effective_coordination_number": 5.17, "oxygen_bond_angstrom": 2.232, "share_of_its_oxygens_on_Si": 0.33, "share_of_its_oxygens_on_Hf": 0.47}}, "Si_O_Si_bridges": 41, "oxygens_on_one_Si": 14, "O_O_bonds": 0}, "structure_from_the_learned_potentials": {"cell_angstrom": [10.5, 10.5, 31.0], "elements": "O O Si Si O O O O O Si O O O Si Si Si O O Si O Si O O Si O Si O Si O O O O O O O Si Si O Si O Si Si Si O O O Si Si O Si O O O O Si O O Si O O O O O O Si O O O O O Si O Hf O O O O Hf Hf Hf O O O O O Hf O Hf O Hf O O O O Hf Hf O O Hf O O O Hf Hf Hf O O O O Hf O O Hf O O Hf Hf O O O O O O O O Hf O Hf O O O O Hf O O O Hf Hf O Hf O O Hf O O O O O O O O Ce O Ce O O O O Ce O O O Ce O Ce O Ce O O Ce Ce O Ce O O Ce Ce O O Ce", "tags": "010111000101001111101011001110110110000000100001010000011011101101010011221212221111212121112222121211121222112221121122122111121112122122211212111111111111111111111111111111111111", "positions_angstrom": [[4.548, 9.423, 6.266], [9.773, 3.406, 9.425], [1.286, 8.733, 8.875], [0.748, 2.689, 9.698], [9.777, 4.595, 12.522], [3.344, 0.532, 10.394], [8.358, 1.677, 8.436], [8.595, 7.397, 7.729], [8.01, 4.345, 7.541], [4.773, 6.1, 10.2], [7.079, 8.586, 5.776], [1.64, 4.006, 10.035], [4.397, 6.359, 8.653], [4.321, 5.8, 7.156], [6.275, 7.417, 12.338], [0.321, 10.317, 13.499], [8.998, 8.557, 10.193], [2.551, 4.211, 15.653], [10.442, 6.045, 12.912], [0.946, 1.65, 8.418], [9.353, 7.316, 9.181], [2.76, 8.645, 8.187], [5.877, 1.255, 9.645], [5.308, 3.694, 11.76], [8.089, 6.135, 5.55], [7.242, 4.876, 6.196], [7.314, 8.671, 12.236], [4.307, 1.681, 9.77], [2.116, 1.761, 16.282], [6.336, 0.711, 5.294], [5.521, 7.352, 10.865], [5.206, 7.477, 13.526], [6.229, 2.314, 7.333], [5.741, 4.799, 10.524], [1.175, 6.191, 11.85], [0.662, 1.818, 6.807], [0.393, 9.435, 6.2], [3.767, 2.085, 8.268], [6.037, 2.273, 5.736], [2.039, 2.406, 6.231], [8.977, 3.139, 8.005], [6.831, 1.205, 8.334], [1.878, 0.291, 11.043], [0.237, 0.528, 5.901], [6.647, 10.227, 7.713], [4.456, 2.57, 5.595], [3.451, 2.866, 6.85], [8.88, 8.615, 11.825], [1.895, 8.942, 5.758], [2.067, 4.928, 11.338], [9.952, 2.892, 6.722], [6.951, 3.549, 5.224], [3.434, 4.455, 7.132], [9.718, 8.455, 5.607], [8.378, 7.651, 6.142], [4.222, 2.822, 10.914], [7.977, 1.985, 16.112], [3.227, 8.516, 6.613], [0.959, 1.656, 10.925], [0.138, 6.003, 14.49], [1.773, 10.489, 12.641], [3.613, 6.975, 6.286], [4.634, 3.034, 16.756], [3.423, 5.73, 10.976], [6.135, 9.835, 6.215], [8.79, 5.983, 9.872], [0.512, 7.299, 9.051], [9.662, 9.891, 12.432], [0.296, 9.447, 7.813], [5.799, 5.492, 6.59], [3.02, 3.051, 16.778], [1.303, 9.509, 10.269], [1.517, 0.126, 24.246], [5.351, 8.881, 23.767], [9.192, 7.127, 21.938], [0.148, 0.13, 25.719], [1.181, 7.088, 22.052], [9.354, 1.876, 25.346], [1.516, 7.126, 24.245], [9.354, 8.875, 25.349], [3.703, 1.86, 20.158], [6.379, 5.462, 20.185], [6.482, 0.066, 22.056], [3.975, 3.608, 21.943], [5.397, 7.129, 25.725], [8.551, 3.643, 17.052], [8.208, 0.126, 25.775], [7.771, 7.109, 20.478], [2.628, 1.876, 23.963], [10.368, 5.391, 21.594], [6.642, 6.896, 17.775], [3.966, 0.092, 21.921], [0.149, 7.129, 25.72], [8.208, 3.627, 25.773], [4.101, 8.875, 25.35], [6.765, 7.127, 24.251], [0.049, 3.455, 16.874], [0.101, 5.382, 23.762], [2.557, 3.573, 20.412], [7.876, 1.877, 23.963], [2.369, 3.396, 18.234], [1.084, 1.94, 20.084], [10.416, 1.904, 21.728], [1.516, 3.627, 24.246], [5.126, 8.929, 21.62], [8.208, 7.126, 25.776], [5.397, 0.128, 25.724], [7.877, 5.378, 23.962], [4.016, 6.994, 18.228], [5.045, 5.354, 21.695], [7.879, 8.876, 23.963], [5.397, 3.628, 25.725], [4.1, 5.376, 25.351], [1.207, 5.243, 20.081], [1.269, 3.621, 22.109], [4.101, 1.875, 25.352], [10.337, 8.857, 21.613], [3.892, 1.835, 14.073], [0.102, 8.881, 23.763], [5.35, 5.381, 23.768], [6.517, 7.166, 22.127], [0.148, 3.628, 25.718], [2.956, 3.627, 25.773], [6.397, 8.715, 20.0], [10.102, 0.264, 17.211], [2.527, 0.141, 20.38], [9.226, 3.508, 21.657], [6.766, 0.126, 24.252], [9.284, 0.278, 21.45], [3.838, 5.1, 19.941], [6.548, 0.53, 14.662], [2.956, 0.126, 25.774], [7.695, 3.721, 20.271], [0.101, 1.881, 23.761], [2.63, 8.877, 23.959], [1.257, 0.187, 22.115], [9.353, 5.376, 25.348], [6.765, 3.627, 24.251], [5.35, 1.882, 23.767], [0.587, 1.828, 18.027], [7.034, 3.96, 18.308], [2.955, 7.126, 25.773], [5.154, 1.822, 21.649], [2.628, 5.377, 23.961], [9.108, 2.419, 18.935], [3.826, 9.396, 16.62], [3.859, 9.134, 19.845], [1.204, 7.444, 17.787], [9.525, 7.312, 12.515], [4.851, 4.308, 13.165], [6.587, 1.927, 20.173], [3.703, 5.998, 14.308], [2.206, 4.051, 12.669], [7.84, 0.125, 19.75], [0.456, 9.367, 14.78], [6.737, 2.988, 12.055], [7.338, 4.274, 15.408], [1.246, 8.95, 20.23], [5.353, 8.699, 17.847], [7.105, 10.211, 17.766], [9.093, 5.656, 16.777], [7.172, 6.068, 12.621], [5.957, 2.401, 14.823], [8.916, 5.446, 20.072], [8.132, 4.583, 11.299], [3.995, 7.141, 21.656], [7.402, 6.394, 15.416], [1.962, 0.251, 18.38], [2.428, 7.05, 15.431], [8.37, 10.449, 15.84], [1.988, 2.369, 14.025], [7.717, 8.388, 15.542], [5.256, 5.214, 18.024], [0.037, 1.321, 14.023], [5.182, 5.86, 15.827], [2.494, 7.133, 19.957], [0.775, 5.709, 16.536], [8.984, 8.707, 19.994], [6.522, 3.682, 22.071], [1.748, 9.309, 16.711]]}, "structure_after_r2SCAN": {"cell_angstrom": [10.5, 10.5, 31.0], "elements": "O O Si Si O O O O O Si O O O Si Si Si O O Si O Si O O Si O Si O Si O O O O O O O Si Si O Si O Si Si Si O O O Si Si O Si O O O O Si O O Si O O O O O O Si O O O O O Si O Hf O O O O Hf Hf Hf O O O O O Hf O Hf O Hf O O O O Hf Hf O O Hf O O O Hf Hf Hf O O O O Hf O O Hf O O Hf Hf O O O O O O O O Hf O Hf O O O O Hf O O O Hf Hf O Hf O O Hf O O O O O O O O Ce O Ce O O O O Ce O O O Ce O Ce O Ce O O Ce Ce O Ce O O Ce Ce O O Ce", "tags": "010111000101001111101011001110110110000000100001010000011011101101010011221212221111212121112222121211121222112221121122122111121112122122211212111111111111111111111111111111111111", "positions_angstrom": [[4.548, 9.423, 6.266], [9.787, 3.413, 9.418], [1.286, 8.733, 8.875], [0.767, 2.707, 9.653], [9.607, 4.774, 12.858], [3.39, 0.556, 10.389], [8.358, 1.677, 8.436], [8.595, 7.397, 7.729], [8.01, 4.345, 7.541], [4.743, 6.203, 10.202], [7.079, 8.586, 5.776], [1.722, 4.012, 9.792], [4.397, 6.359, 8.653], [4.321, 5.8, 7.156], [6.206, 7.661, 12.238], [0.428, 10.378, 13.475], [9.064, 8.527, 10.232], [2.755, 4.418, 15.48], [10.566, 6.109, 12.846], [0.946, 1.65, 8.418], [9.358, 7.299, 9.191], [2.76, 8.645, 8.187], [5.897, 1.284, 9.653], [5.225, 3.827, 11.746], [8.089, 6.135, 5.55], [7.242, 4.876, 6.196], [7.352, 8.813, 12.158], [4.328, 1.716, 9.764], [2.315, 1.983, 16.121], [6.336, 0.711, 5.294], [5.496, 7.503, 10.758], [5.081, 7.813, 13.345], [6.229, 2.314, 7.333], [5.72, 4.917, 10.536], [0.882, 6.083, 11.438], [0.662, 1.818, 6.807], [0.393, 9.435, 6.2], [3.767, 2.085, 8.268], [6.037, 2.273, 5.736], [2.039, 2.406, 6.231], [8.977, 3.139, 8.005], [6.831, 1.205, 8.334], [1.919, 0.326, 11.012], [0.237, 0.528, 5.901], [6.647, 10.227, 7.713], [4.456, 2.57, 5.595], [3.451, 2.866, 6.85], [8.937, 8.661, 11.857], [1.895, 8.942, 5.758], [2.003, 4.968, 11.108], [9.952, 2.892, 6.722], [6.951, 3.549, 5.224], [3.434, 4.455, 7.132], [9.718, 8.455, 5.607], [8.378, 7.651, 6.142], [4.227, 2.905, 10.85], [8.088, 2.141, 15.977], [3.227, 8.516, 6.613], [1.006, 1.697, 10.897], [0.995, 6.151, 14.133], [1.864, 10.526, 12.608], [3.613, 6.975, 6.286], [4.835, 3.219, 16.581], [3.334, 5.884, 10.921], [6.135, 9.835, 6.215], [8.758, 5.974, 9.876], [0.512, 7.299, 9.051], [9.752, 9.939, 12.419], [0.296, 9.447, 7.813], [5.799, 5.492, 6.59], [3.226, 3.269, 16.594], [1.329, 9.538, 10.254], [1.844, 0.333, 23.997], [5.679, 9.088, 23.518], [9.512, 7.326, 21.702], [0.476, 0.337, 25.47], [1.499, 7.297, 21.791], [9.682, 2.083, 25.097], [1.844, 7.333, 23.996], [9.682, 9.082, 25.1], [4.01, 2.074, 19.905], [6.69, 5.681, 19.925], [6.815, 0.269, 21.765], [4.284, 3.81, 21.72], [5.724, 7.336, 25.476], [8.732, 3.852, 16.712], [8.536, 0.333, 25.525], [8.093, 7.31, 20.254], [2.956, 2.083, 23.713], [10.671, 5.588, 21.358], [6.851, 7.048, 17.441], [4.285, 0.31, 21.689], [0.477, 7.336, 25.47], [8.536, 3.834, 25.524], [4.429, 9.082, 25.101], [7.093, 7.334, 24.002], [0.246, 3.641, 16.645], [0.429, 5.589, 23.513], [2.855, 3.776, 20.203], [8.204, 2.084, 23.714], [2.601, 3.698, 18.026], [1.379, 2.166, 19.863], [10.712, 2.118, 21.506], [1.844, 3.834, 23.996], [5.437, 9.132, 21.383], [8.536, 7.332, 25.527], [5.725, 0.335, 25.474], [8.205, 5.584, 23.713], [4.23, 7.207, 18.024], [5.378, 5.553, 21.456], [8.207, 9.083, 23.714], [5.725, 3.835, 25.476], [4.428, 5.583, 25.102], [1.513, 5.434, 19.86], [1.575, 3.82, 21.876], [4.429, 2.082, 25.103], [10.653, 9.071, 21.367], [4.046, 2.019, 13.889], [0.43, 9.088, 23.513], [5.678, 5.588, 23.519], [6.837, 7.368, 21.883], [0.476, 3.835, 25.468], [3.284, 3.834, 25.524], [6.703, 8.894, 19.749], [10.288, 0.456, 17.12], [2.834, 0.361, 20.162], [9.53, 3.722, 21.406], [7.094, 0.332, 24.002], [9.602, 0.487, 21.194], [4.153, 5.286, 19.718], [6.842, 0.692, 14.37], [3.284, 0.333, 25.525], [8.014, 3.926, 20.003], [0.429, 2.088, 23.511], [2.958, 9.084, 23.71], [1.571, 0.404, 21.868], [9.68, 5.583, 25.098], [7.093, 3.834, 24.002], [5.678, 2.089, 23.518], [0.766, 2.033, 17.851], [7.329, 4.21, 18.041], [3.283, 7.333, 25.523], [5.465, 2.044, 21.403], [2.956, 5.584, 23.712], [9.376, 2.648, 18.734], [4.019, 9.678, 16.471], [4.167, 9.367, 19.603], [1.269, 7.541, 17.745], [9.539, 7.372, 12.661], [4.677, 4.551, 13.041], [6.882, 2.146, 19.912], [3.671, 6.283, 14.216], [2.052, 4.045, 12.398], [8.112, 0.316, 19.554], [0.565, 9.435, 14.753], [6.652, 3.147, 12.128], [7.408, 4.424, 15.183], [1.559, 9.17, 19.981], [5.58, 8.925, 17.653], [7.312, 10.384, 17.546], [9.344, 5.85, 16.273], [7.051, 6.285, 12.581], [6.132, 2.506, 14.683], [9.238, 5.659, 19.808], [8.093, 4.737, 11.451], [4.325, 7.347, 21.414], [7.458, 6.614, 15.178], [2.203, 0.493, 18.179], [2.638, 7.356, 15.616], [8.602, 10.602, 15.664], [2.116, 2.493, 13.906], [7.843, 8.611, 15.29], [5.469, 5.398, 17.81], [0.126, 1.379, 13.984], [5.271, 6.077, 15.588], [2.789, 7.319, 19.775], [1.002, 5.885, 16.467], [9.295, 8.906, 19.756], [6.839, 3.89, 21.808], [1.956, 9.425, 16.683]]}, "run_times": ["melt and quench of 2 cells with the learned potential PET-MAD, 64 runs (180 atoms): 2,544 to 5,465 s each on 4 vCPUs (AMD EPYC, Intel Xeon).", "r²SCAN relaxation, 127 runs (180 atoms): 558 to 12,392 s each on 16 vCPUs (AMD EPYC, Intel Xeon).", "HSE06 single point, 4 runs (180 atoms): 775 to 987 s each on 16 vCPUs (AMD EPYC, Intel Xeon)."]}